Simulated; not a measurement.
{"formula": "AuSnAs2", "space_group": "C2/m", "property": "Mössbauer parameters", "of": {"nucleus": "119Sn"}, "method": {"name": "r²SCAN", "program": "dft", "known_error": "In our tests its isomer shifts missed 27 measured ones by 0.12 mm/s on average, and its splittings were typically a quarter off, and too large for tin(II)."}, "notes": ["The parameters are for atoms at rest. Velocities are for the γ ray of 23.87 keV. The splitting has the sign of eQVzz, for the excited level's tabulated quadrupole moment Q of −132 mb (Stone, IAEA, INDC(NDS)-0833, 2021).", "The isomer shift is against CaSnO₃ or SnO₂, from the density at the nucleus by a straight line that is fitted to the measured shifts of 27 sites. How well it ranks similar crystals hasn't been tested.", "Spin–orbit coupling is left out, which can move the gradients at and beside Au and Sn. In our tests it moved some heavy elements' by next to nothing, and Bi's in Bi₂Se₃ by over half."], "values": {"sites": {"Sn": {"isomer_shift_mm_per_s": 2.74, "quadrupole_splitting_mm_per_s": -1.05, "Vzz_1e21_V_per_m2": 11.6, "asymmetry": 0.75, "Vzz_axis": "at 87° to its shortest bond (to Au)"}}}, "structure": {"cell": {"a": 11.521, "b": 3.659, "c": 4.52, "beta": 108.84}, "sites": [["Au", "2a", 0, 0, 0], ["Sn", "2d", 0, 0.5, 0.5], ["As", "4i", 0.2338, 0, 0.1657]], "relaxed_in": "r²SCAN", "starting_structure": "a calculated one from the Alexandria database"}, "ground_state": {"method": "r²SCAN", "program": "dft", "energy_above_hull_meV_per_atom": 11, "magnetic_order": "none"}, "notes_on_the_results": {"notes": ["By Löwdin's projections, Sn's valence shell holds 1.75 s and 2.39 p electrons, of which the p orbital along the axis of Vzz holds 0.63 electrons, and the two across it 0.88 each on average. These counts move charge from anions to cations, so they compare only between sites with like neighbours, and to about 0.03 electron. In our tests such counts followed large changes of a gradient, but not always those of about 10%. In a few test crystals an s electron was worth about +3.6 mm/s of shift, and a p electron −0.4."]}, "run_times": {"this_property": ["r²SCAN single point with electric field gradients, 2 runs (4 atoms): 20 s (4,608 k-points) and 47 s (11,979 k-points) on 16 vCPUs (AMD EPYC).", "r²SCAN single point (4 atoms, 2,700 k-points): 17 s on 16 vCPUs (AMD EPYC).", "Together these used 22 vCPU-minutes."]}}